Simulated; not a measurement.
{"fragment": "AlH2Br", "formula": "AlH2Br", "face": "Al₃Ti(110)", "about": "Part of a network of reactions for the thermal atomic layer deposition of Al3Ti on itself. The slab was cut from the crystal at rev-vdW-DF2's lattice (a = 3.833, c = 8.610 Å), and is 8.1 Å thick, with its lowest 57% of atoms held and Al outermost. In rev-vdW-DF2 it had the lowest surface energy of 23 endings of 9 low-index faces that aren't polar, each in its smallest cell, at chemical potentials midway between those of the film's equilibria with its two neighbouring solids. In rev-vdW-DF2's tests of this slab with Cl, CO and an adatom, a finer k-mesh than the energies' moved an energy of adsorption by up to 0.03 eV (1.9%), a wider cell (where the site was the same) by 0.007 eV (0.5%), and more held layers by 0.07 eV (4.5%), where the percentages are of those energies' mean size.", "method": "Plane-wave PAW DFT. rev-vdW-DF2 made the structures and vibrations, from starts that learned potentials proposed, and r²SCAN+rVV10, optB88-vdW and RPBE are single points on those structures. optB88-vdW is close kin to rev-vdW-DF2, so their agreement shows little, and RPBE has no dispersion, so it binds large fragments too weakly. A star marks what is adsorbed. Each fragment is alone in its cell on a clean face, where a film that grows is crowded and rough. Energies are electronic, with no zero-point energy unless they say so. The slab is Al66Ti18, with its lowest 48 atoms held, in a cell of 1.40 nm² by 25 Å, with a dipole correction. Its k-mesh is 2×2 shifted for structures and 3×3 shifted for energies, which are extrapolated from a Gaussian smearing of 0.2 eV. Each energy had a search for lower electronic states. rev-vdW-DF2's also tested for a magnet, and the other methods have spin only where it found one. Free molecules and solids were relaxed in rev-vdW-DF2 too, in cells and meshes of their own, and each method has one cutoff for them and the slab. Atoms count as bonded within 1.22 times the sum of their covalent radii plus 0.1 Å, and hollows of different stacking aren't told apart. Wavenumbers are with the slab held still, so by the reduced mass the stretch of a bond to one of its atoms is too low, by up to about half where that atom is much the lighter.", "search": "The learned potential PET-MAD relaxed 40 starts, which were made by docking it at random sites. It then tried 16 changes to the lowest. Another learned potential relaxed 96 more starts. DFT relaxed 5 of the proposed structures.", "known_errors": ["Against 9 binding energies of H, O and small molecules on Ru, Rh and Ir, derived from measurements, the mean absolute error was 0.33 eV (29% of the mean size) in rev-vdW-DF2, 0.49 (43%) in r²SCAN+rVV10, 0.33 (29%) in optB88-vdW and 0.29 (25%) in RPBE. In rev-vdW-DF2, all of them were too strong. RPBE's error is mostly that of NH₃ and two alkanes, which it binds too weakly or not at all. In rev-vdW-DF2, 7 differences between them of over 0.2 eV (0.61 on average) were 25% off, and 100% had the right sign. So rev-vdW-DF2 missed our pass mark (0.2 eV and 25%, with differences under 50% off and 85% right in sign). Trends between faces are barely tested. No measured case had a halogen, a precursor or a large ligand, or was on Mo or a compound.", "In all 26 whole reactions that were checked against tabulated enthalpies (of metal halides, carbonyls and RuO₄), all four methods put the way from the gaseous precursor to the film too far uphill, by a mean 1.6 to 1.9 eV a molecule (47% to 57% of the mean size). Their spread doesn't show this error, and how it's shared among the steps is unknown.", "A random 75 early fragments were searched again, about three times as hard and from another seed. In rev-vdW-DF2 that found a state over 0.1 eV lower (3% of a mean formation energy) in 6 of them, by at most 0.8 eV. The larger ones among them had had about 50 to 65 starts on PET-MAD, where later ones have 112."], "first_starts_that_became_something_else_on_PET-MAD": {"AlHBr* + H*": 11}, "adsorption_energy_eV": {"reaction": "AlH2Br(g) → AlH2Br*", "rev-vdW-DF2": -1.96, "r²SCAN+rVV10": -2.2, "optB88-vdW": -1.9, "RPBE": -1.46, "range": "0.74 eV, 39% of their mean size (0.30 eV without RPBE)", "signs": "agree"}, "formation_energy_eV": {"reaction": "Al(solid) + HBr(g) + 0.5 H2(g) → AlH2Br*", "rev-vdW-DF2": -2.13, "r²SCAN+rVV10": -2.3, "optB88-vdW": -2.28, "RPBE": -1.67, "range": "0.63 eV, 30% of their mean size (0.17 eV without RPBE)", "signs": "agree"}, "desorption": {"about": "Whole, by detailed balance with an ideal gas, assuming that every collision sticks with no barrier, on 15 sites a nm². It may react sooner. The adsorbate's atoms vibrate harmonically on a rigid slab, with imaginary modes and those under 50 cm⁻¹ raised to that, which understates the entropy of what is loosely bound.", "°C": [200, 300, 400], "rev-vdW-DF2_zero_point_change_on_adsorbing_eV": 0.05, "free_energy_of_adsorption_at_10_Pa_eV": {"rev-vdW-DF2": [-0.63, -0.37, -0.11], "r²SCAN+rVV10": [-0.88, -0.61, -0.35], "optB88-vdW": [-0.58, -0.31, -0.05], "RPBE": [-0.13, 0.13, 0.39]}, "log10_rate_constant_per_s": {"rev-vdW-DF2": [-2.9, 0.6, 3.0], "r²SCAN+rVV10": [-5.4, -1.5, 1.2], "optB88-vdW": [-2.3, 1.1, 3.4], "RPBE": [2.5, 5.0, 6.8], "range": [7.9, 6.5, 5.6], "range_without_RPBE": [3.1, 2.6, 2.2]}}, "in_rev-vdW-DF2": {"bonded": "Al to 4 Al and 1 Ti; H to 1 Al (×2)", "bonds_to_the_slab_Å": {"Al1–Al(s)": [2.63, 2.63, 3.15, 3.15], "Al1–Ti(s)": [2.69], "H3–Al(s)": [1.75], "H4–Al(s)": [1.75]}, "own_bonds_Å": {"Al1–Br2": 2.32, "Al1–H3": 1.8, "Al1–H4": 1.8}, "bader_charge_e": -1.22, "bader_charges_e": {"Al1": 1.23, "Br2": -0.77, "H3": -0.84, "H4": -0.84}, "work_function_eV": {"clean": 4.3, "with_it": 4.71}, "d_band_centre_of_the_bonded_atoms_when_clean_eV": 1.23, "largest_move_of_a_slab_atom_Å": 0.12, "wavenumbers_cm-1": "20 34 117 193 194 413 486 644 1063 1121 1258 1309", "poses_and_their_eV_above_it_on_the_structures_mesh": [["Al to 4 Al and 1 Ti; H to 1 Al (×2)", 0.0], ["Al to 4 Al and 1 Ti; H to 1 Al (×2)", 0.02], ["Al to 4 Al and 1 Ti; Br to 1 Al; H to 1 Al", 0.07]], "structure_Å": "Al1 0.00 0.00 1.35; Br2 0.01 1.37 3.23; H3 -1.21 -1.27 1.74; H4 1.21 -1.27 1.74; Ti(s) 0.00 0.37 -1.32; Al(s) 1.37 2.49 -0.03; Al(s) -1.43 -1.82 0.09; Al(s) -1.37 2.48 -0.03; Al(s) 1.43 -1.82 0.09"}, "run_times": ["a search for a fragment's poses with the learned potential PET-MAD (88 atoms): 178 s on 16 vCPUs (AMD EPYC).", "relaxations with a learned potential, and not DFT (88 atoms): 10 s on one shared H100.", "rev-vdW-DF2 relaxation of a slab, 6 runs (84 to 88 atoms): 22 to 132 s each on 16 vCPUs (AMD EPYC, Intel Xeon).", "rev-vdW-DF2 single point on a slab, with a search for lower electronic states, 3 runs (84 to 88 atoms): 16 to 228 s each on 16 vCPUs (AMD EPYC).", "r²SCAN+rVV10 single point on a slab, with a search for lower electronic states, 2 runs (84 to 88 atoms): 87 to 321 s each on 16 vCPUs (AMD EPYC, Intel Xeon).", "optB88-vdW single point on a slab, with a search for lower electronic states, 2 runs (84 to 88 atoms): 23 to 94 s each on 16 vCPUs (AMD EPYC, Intel Xeon).", "RPBE single point on a slab, with a search for lower electronic states, 2 runs (84 to 88 atoms): 21 s each on 16 vCPUs (AMD EPYC).", "rev-vdW-DF2 force constants of an adsorbate by finite differences in the DFT code (88 atoms): 527 s on 16 vCPUs (Intel Xeon)."]}